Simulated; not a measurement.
{"formula": "CsCu2TcBr8", "space_group": "C2/m", "property": "magnetic ground state among collinear orders", "method": {"name": "r²SCAN+rVV10", "program": "dft", "known_error": "On insulators without a U in our tests, it told rightly whether a magnet has a net moment or is an antiferromagnet in 124 of 135, missed measured ordered moments by 0.4 μB on average, and gave an order to 9 of 22 that really have none. Its competing phases and elements may have used any of our builds. Put on one zero, their energies agreed within 0.13 meV per atom in nine of ten, but about one magnetic run in fifty ended in another state."}, "notes": ["The moments are spins alone, and a site's is that within a sphere whose radius is about 0.4 of its atom's shortest bond. That holds only a third to three quarters of a 4d or 5d ion's spin.", "A label such as Br2 counts that element's sites, in the structure's order.", "r²SCAN binds monovalent Cu in halides too weakly against divalent Cu and the metal, by 0.3 to 0.5 eV for each Cu atom in our tests against measurement. So it makes the real CuCl, CuBr and CuI unstable, and halides with less Cu too stable.", "Without a U, the gap in r²SCAN+rVV10 of a compound with moments on an open d shell can be several times too narrow."], "caution": "Some of these results are doubtful; see the notes after them.", "values": {"magnetic_order": "antiferromagnetic", "kind_of_order_is_decided_in_this_method": true, "net_moment_μB_per_formula_unit": 0.0, "site_moments_μB": {"Cu": [0.24, -0.24], "Tc": [2.07, -2.07], "Br2": [0.1, -0.1], "Br3": [0.04, -0.04, 0.01, -0.01]}, "list_of_orders": [{"order": "the ground state's order (spins opposed in half of the Tc–Tc pairs at 6.36 Å and all at 9.78 Å)", "energy_meV_per_magnetic_atom": -30}, {"order": "spins opposed in all of the Tc–Tc pairs at 6.36 Å and none at 9.78 Å", "energy_meV_per_magnetic_atom": -24}, {"order": "parallel spins with the moments on Cu reversed", "energy_meV_per_magnetic_atom": -19.1}, {"order": "parallel spins", "energy_meV_per_magnetic_atom": 0}]}, "structure": {"cell": {"a": 10.509, "b": 7.17, "c": 9.779, "beta": 100.55}, "sites": [["Cs", "2a", 0, 0, 0], ["Cu", "4i", 0.3725, 0, 0.7036], ["Tc", "2c", 0, 0, 0.5], ["Br", "4i", 0.2362, 0, 0.4832], ["Br", "4i", 0.3357, 0, 0.9274], ["Br", "8j", 0.037, 0.247, 0.6869]], "relaxed_in": "r²SCAN+rVV10", "starting_structure": "a calculated one from the Alexandria database"}, "ground_state": {"method": "r²SCAN+rVV10", "program": "dft", "energy_above_hull_meV_per_atom": 78}, "notes_on_the_results": {"notes": ["By their coarse meshes of k-points, the list's energies can be several meV off.", "Spins are opposed in half of the Tc–Tc pairs at 6.36 Å and in all at 7.17 Å. The spins form alternating (1 1 −1) layers, 5.3 Å apart. With its spins parallel, the net moment is 2.00 μB per formula unit, which counts the spin outside the spheres too.", "This is the lowest state found from 14 collinear starts. The list's distances and energies, per Tc, are from rougher runs with fewer k-points, on the structure relaxed from parallel spins. With the full k-points, and relaxed only where that promised a gain, this state lies 11.4 meV per Tc below parallel spins. Relaxing this order promised next to no gain, so its structure is the one to which the parallel start relaxed. The list leaves out further states, from −13.5 up."]}}